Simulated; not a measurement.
{"film": "amorphous InGaZnO₄ of low density (5.24 g/cm³)", "defect": "one Cl in place of an O", "series": "Cl atoms in place of O in amorphous InGaZnO₄ of low density (5.24 g/cm³), from site to site", "method": "Plane-wave PAW DFT in our DFT code, at the one k-point (¼, ¼, ¼) and at the film's own fixed lattice. r²SCAN found the structures, with the middle of a smooth cutoff at 330 eV in the searches and then at 540 eV. HSE06, DD-PBE0 and HISS are single points at those structures, at 510 eV. DD-PBE0 has 1/ε∞ = 0.307 of exact exchange, by the film's calculated ε∞, and HISS is a double range-separated hybrid. An even number of electrons was relaxed without spin, and then tested for a lower magnetic state in r²SCAN, but not in the hybrids. \"HSE06, relaxed\" is no single point, but has each structure converged again in HSE06. At each charge DFT relaxed starting structures about the site. Where a first round of those gave a form of the wanted sort, with an even number of electrons, a learned potential proposed more. The lowest form of that sort was taken, which needn't be the lowest in the cell. Where hops were searched, it then settled, step by step, into any lower minimum that it reaches with its charge kept, either over less than 0.2 eV or, if that minimum is no hop away, by a way no higher than its lowest hop. The film wasn't annealed about it. At +1 it's the ion Cl⁻ at the chosen O's site, or within 2.5 Å of it. At −1, r²SCAN searched for a form that traps two further electrons on metals, of which one lies within 4.2 Å of that site or of the ion. Where there is none, or the level (+1/−1) lies over the conduction edge, it's a shallow donor as far as this search shows, and any such trap is at most metastable. Its starts had the ion at or beside its site, so that form and level are for an ion that has had no time to diffuse away. Parting into a neutral vacancy and a distant ion is often lower, and is estimated apart, where both were calculated. That adds the vacancy's formation energy to that of the added ion that is its cell's lowest in r²SCAN, with no interaction or barrier. Charge 0 wasn't searched, since all three traps of one electron that we tested gave it to the band in a larger cell. A formation energy has the Fermi level at the same method's conduction edge, counts Cl from ½Cl₂ and O from ½O₂ at rest, and has Kumagai and Oba's correction for a charge's images. A level (q/q′) is the Fermi level at which those charges' lowest forms tie. Unless they say otherwise, levels are counted from the same method's conduction edge in the perfect cell, with its atoms at rest, so a positive one is in the band. The valence edge is that cell's highest filled level, and a level under it means that the holes would rather be in the band. Two charges' forms may lie at different places, and what is calculated from both then includes the energy of that move. The edges are from a 2×2×2 mesh through Γ. Electrons that spread over more than a quarter of the atoms are the band's, and give no value. Atoms' charges and spins, lengths and harmonic wavenumbers are r²SCAN's, the last with all but the defect's own atoms held. A free energy adds the ideal gases, those atoms' modes and an O₂'s spin states, less the chosen O's three modes for each O of the film that those atoms include or replace, and no other change in the film's vibrations or edges. To see whether the glass itself had relaxed, each of r²SCAN's forms was undone and relaxed, which can miss a gain. A form one hop away wasn't, and may include one. It's the end of a hop that was recorded, and others may end lower. In, Ga and Zn count as bonded to O, F or N within 2.65, 2.35 and 2.5 Å, and to Cl within 0.35 more. Two anions are bonded within 2.1 Å, or 2.3 with Cl. A metal's count of O leaves out an added O₂. Its bond to O is broken or made if it passes that length by 0.15 Å on both sides. Coordinates are in Å from the middle of the defect's anions, or from the O that has most of a lone hole, as are a form's distances to the chosen site and to other forms. The film's change leaves out any atom that is added or taken out, with its bonds.", "film's_making": "The film is modelled by 8 cubic, periodic and stoichiometric cells of 168 atoms, with no surface and no hydrogen of their own. A learned potential cooled each from a melt, at 10 K/ps from 1,900 to 700 K, in a swollen box that it then released, which left it less dense, with wider voids. r²SCAN relaxed the cells to zero pressure, though a cube keeps a shear stress of about 1 GPa, and aged them: it put a vacancy (neutral, and +2) or a proton at each O, or a hydride beside each metal atom, relaxed, undid that and relaxed again, and kept any form that was over 0.04 eV lower with no O–O or metal–metal bond. A wider search can still find lower ones. A sputtered or ALD film isn't made so, and its structure may differ.", "known_errors": "At 30 sites of ten such defects in three compositions, r²SCAN's search was repeated with up to twice the starts and other random shakes. Of their 55 forms, 51 kept their energy within 0.05 eV. The other four differed by 0.3 to 0.5 eV (20 to 35% of r²SCAN's mean gap), two each way, so a search can miss a lower form. The two that fell were among the five traps beside F or Cl, so the level (+1/−1) may well be too high, there by 0.15 eV. In cells four times as large, relaxed again in r²SCAN at the lower cutoff and with no new search, 55 formation energies moved by 0.13 eV, and 39 levels by 0.12 (root mean squares; both about 9% of that gap). Those of charged added O, of two holes and of two trapped electrons moved by up to 0.5. At the same structures, 16 r²SCAN levels differed in VASP by 0.04 eV, and 47 formation energies by 0.08 (root mean squares; 3 and 6% of that gap). At 15 sites this defect's formation energy at +1 was higher there, by 0.13 eV (9%) on average, for a reason that we haven't traced. From each method's conduction edge, 27 two-electron levels of added O, and of N, F or Cl in an O's place, lay on average 0.60 eV higher in r²SCAN than in the RPA with G₀W₀'s edge, and 0.42 higher in HSE06 (20 and 14% of G₀W₀'s gap). DD-PBE0's and HISS's differed from the RPA's by 2 and 4% of it (root mean squares).", "lab_check": "No energy or level of this defect in an amorphous film was compared with a measurement, so those and their trends with composition are unchecked. In crystals, the enthalpies of making ZnCl₂, GaCl₃ and InCl₃ from their metals' oxides and Cl₂, with O₂ given off, were compared with measured ones, at 298 K and with r²SCAN's harmonic modes. HSE06's were 0.06 eV off for each Cl (a root mean square; 25% of these small enthalpies), within our bar of 0.2 eV, r²SCAN's 28%, DD-PBE0's 24% and HISS's 9%. HSE06's changes between metals were off by 12% of the measured changes, within our bar of 50%. None has dispersion, which would lower these open crystals, so errors may cancel there. HSE06's gap of amorphous InGaZnO₄ is 21% under measured ones, and DD-PBE0's and HISS's are 8 to 9% over.", "cell": {"atoms": "In24 Ga24 Zn24 O96", "side_Å": 13.43, "film's_density_g/cm³": 5.24}, "site": "cell 7, site 142 (Ga2Zn2), an O that was chosen at random, apart from its cell's others", "that_O_in_the_perfect_film": {"its_metals_(and_how_many_O_each_has)": "Ga at 1.86 Å (4 O), Ga at 1.90 Å (4 O), Zn at 2.03 Å (4 O), Zn at 2.27 Å (4 O)", "Bader_charge_e": -1.33, "electron's_potential_energy_over_the_mean_at_O_eV": -0.65, "atoms_within_3.5_Å_of_it_xyz": "O 0.00 0.00 0.00; Ga 0.49 -1.02 1.47; Ga 1.27 0.97 -1.04; Zn -1.80 -0.39 -0.85; Zn -0.78 2.04 0.63; O 0.47 2.60 -0.67; O 0.49 0.15 2.87; O -2.55 1.41 0.08; O 2.96 0.52 -0.50; O 1.94 -2.07 1.13; O -0.76 -2.32 1.89; O 1.23 0.49 -2.82; O -1.94 0.64 -2.48; O -2.72 -1.96 -0.47"}, "cell's_gap_eV": {"r²SCAN": 1.35, "HSE06": 2.48, "DD-PBE0": 3.72, "HISS": 3.36, "HSE06, relaxed": 2.5}, "calculated_static_permittivity_in_the_correction": 10.0, "charges": [{"charge": "+1", "starting_structures": "26", "it_is": "a chloride ion", "its_anions": [{"atom": "Cl", "its_metals_(and_how_many_O_each_has)": "Zn at 2.33 Å (3 O), In at 2.72 Å (4 O), In at 2.83 Å (5 O)", "Bader_charge_e": -0.69}], "from_the_chosen_site_Å": 2.63, "film's_change": {"furthest_move": "Zn by 1.52 Å", "move_over_0.5_Å": "8 Zn, 11 O, 3 In and 3 Ga", "bonds_broken": "6 In–O and 6 Zn–O", "bonds_made": "5 In–O, 2 Ga–O and 6 Zn–O"}, "atoms_within_3.5_Å_xyz": "Cl 0.00 0.00 0.00; Zn -1.73 1.20 -1.01; In -2.05 -0.95 1.51; In 1.79 -1.63 -1.47; O -2.87 0.59 0.40; O 1.86 -0.01 2.40; Zn 2.88 0.56 0.86; O 2.87 0.13 -1.04; O 0.01 -2.40 -2.22; O -1.03 -0.14 3.13; Ga 2.08 1.32 -2.20; O 1.14 2.73 -1.50; O -1.65 -2.83 0.79; O 2.26 -2.54 0.49; O 1.37 -0.03 -3.22", "its_own_atoms'_wavenumbers_cm⁻¹": [256, 182, 125], "formation_energy_eV": {"r²SCAN": 1.35, "HSE06": 1.63, "DD-PBE0": 2.1, "HISS": 2.03, "HSE06, relaxed": 1.69}, "of_which_the_images'_correction_in_r²SCAN_eV": 0.1, "to_add_for_a_free_energy_eV": {"against": "1 bar of Cl₂ and 0.2 bar of O₂"}}, {"charge": "−1", "starting_structures": "42, of which 22 shared their charge with a band, or had no bond to hold it and 1 trapped their charge on other atoms", "it_is": "a chloride ion, with two electrons trapped near it", "its_anions": [{"atom": "Cl", "its_metals_(and_how_many_O_each_has)": "Zn at 2.34 Å (3 O), In at 2.70 Å (5 O)", "Bader_charge_e": -0.71}], "trapped_electrons": {"of_the_highest_filled_level": "Ga with 3 O has 20% (and gains 0.64 e), Ga with 3 O has 18% (and gains 0.56 e)", "closest_of_those_metals": "Ga–Ga at 2.57 Å, against 3.29 in the perfect film"}, "from_the_chosen_site_Å": 2.79, "film's_change": {"furthest_move": "Zn by 1.44 Å", "move_over_0.5_Å": "1 Zn", "bonds_broken": "2 Zn–O", "bonds_made": "1 Zn–O"}, "atoms_within_3.5_Å_xyz": "Cl 0.00 0.00 0.00; Zn -1.88 1.21 -0.69; In 1.97 -1.34 -1.26; Ga 0.47 1.70 2.49; O -2.95 0.57 0.72; O -0.78 0.32 3.00; O 0.24 -2.47 -1.91; O 3.02 0.46 -0.74; O 1.95 0.51 2.51; In -2.29 -0.85 2.10; O 1.45 0.04 -2.92; In 1.51 -1.47 2.49; Ga 2.14 1.48 -1.97; O -1.55 -2.58 1.27; O 2.11 -2.45 0.66; O -1.99 0.48 -2.61; O 1.17 2.89 -1.33; In -0.53 -0.91 -3.27; Ga 1.13 3.24 0.55", "its_own_atoms'_wavenumbers_cm⁻¹": [246, 175, 131], "trapped_electrons'_Kohn–Sham_level_from_the_conduction_edge_eV": {"r²SCAN": -0.86, "HSE06": -1.54, "DD-PBE0": -2.63, "HISS": -2.1, "HSE06, relaxed": -1.55}, "formation_energy_eV": {"r²SCAN": 2.53, "HSE06": 2.53, "DD-PBE0": 2.07, "HISS": 2.46, "HSE06, relaxed": 2.49}, "of_which_the_images'_correction_in_r²SCAN_eV": 0.13, "to_add_for_a_free_energy_eV": {"against": "1 bar of Cl₂ and 0.2 bar of O₂"}}], "between_the_charges'_forms_in_r²SCAN_Å": {"+1 and −1": 0.2}, "levels_from_the_conduction_edge_eV": {"(+1/−1)": {"r²SCAN": 0.59, "HSE06": 0.45, "DD-PBE0": -0.02, "HISS": 0.21, "HSE06, relaxed": 0.4}}, "stablest_of_these_charges_at_the_conduction_edge,_before_any_hop": {"r²SCAN": "+1", "HSE06": "+1", "DD-PBE0": "−1", "HISS": "+1", "HSE06, relaxed": "+1"}, "those_methods_agree_on_it": false, "formation_energy_of_this_site's_bare_vacancy,_before_any_settling_elsewhere,_by_charge_eV": {"+2": {"r²SCAN": 3.56, "HSE06": 3.73, "DD-PBE0": 4.8, "HISS": 4.61, "HSE06, relaxed": 3.81}, "0": {"r²SCAN": 4.25, "HSE06": 4.13, "DD-PBE0": 4.25, "HISS": 4.56, "HSE06, relaxed": 4.13}}, "if_it_parts_into_that_vacancy_and_a_distant_ion": {"added_ions_compared_in_this_cell": 1, "formation_energy_of_the_lowest_at_−1_eV": {"r²SCAN": -1.55, "HSE06": -1.44, "DD-PBE0": -2.04, "HISS": -2.0, "HSE06, relaxed": -1.48}, "its_sum_with_the_neutral_vacancy's_eV": {"r²SCAN": 2.7, "HSE06": 2.69, "DD-PBE0": 2.21, "HISS": 2.56, "HSE06, relaxed": 2.65}, "that_sum_over_the_searched_form_at_−1_eV": {"r²SCAN": 0.18, "HSE06": 0.16, "DD-PBE0": 0.14, "HISS": 0.1, "HSE06, relaxed": 0.16}, "level_(+1/−1)_with_that_sum,_from_the_conduction_edge_eV": {"r²SCAN": 0.68, "HSE06": 0.53, "DD-PBE0": 0.05, "HISS": 0.26, "HSE06, relaxed": 0.48}}, "notes": ["At charge +1, this is the form into which it settled while its hops were searched, 0.50 eV under the first search's lowest in r²SCAN. ", "At charge −1 the ion lies 2.8 Å from its site, so that form may be better seen as an added ion near a neutral vacancy.", "At charge +1, it settled outside the places or the bonding that were searched, and the values are for where it went.", "At charge +1, the film doesn't go back once the defect is undone, but in r²SCAN stays 0.44 eV over where it began.", "At charge −1, r²SCAN's search also reached a form that is 0.44 eV lower, but isn't counted, as it traps its charge on other atoms.", "In r²SCAN, HSE06, HISS and relaxed HSE06 it's a shallow donor here, unless the ion can leave its site behind, and this form at −1 is at most metastable."], "note_on_the_runs": "A run of rough relaxations has up to four, with the time of all and the steps of the longest.", "run_times": ["rough r²SCAN relaxations of a search, in our DFT code, 30 runs (168 atoms): 126 to 3,127 s each on 4 vCPUs (AMD EPYC, AMD EPYC 9755, Intel Xeon).", "relaxations with a learned potential, and not DFT (168 atoms): 8 s on one shared H100.", "r²SCAN relaxation and single point, in our DFT code, 5 runs (168 atoms): 175 to 597 s each on 8 vCPUs (AMD EPYC, Intel Xeon).", "single points in HSE06, DD-PBE0, HISS, with the search for lower states, in our DFT code, 3 runs (168 atoms): 43 to 50 s each on one H100.", "HSE06 relaxation and single point, in our DFT code, 3 runs (168 atoms): 24 to 27 s each on one H100.", "r²SCAN force constants by finite differences, in our DFT code, 4 runs (168 atoms): 281 to 445 s each on 8 vCPUs (AMD EPYC, Intel Xeon).", "the molecule Cl₂ in each method, with its modes, in our DFT code (2 atoms): 120 s on 8 vCPUs (AMD EPYC).", "the molecule O₂ in each method, in our DFT code (2 atoms): 46 s on one H200.", "rough r²SCAN relaxations of a search, in our DFT code (168 atoms): 51 s on 8 vCPUs (AMD EPYC).", "r²SCAN relaxation and single point, in our DFT code (168 atoms): 15 s on one H200.", "single points in HSE06, DD-PBE0, HISS, with the search for lower states, in our DFT code (168 atoms): 51 s on one H200.", "HSE06 relaxation and single point, in our DFT code (168 atoms): 26 s on one H200.", "single points in r²SCAN, HSE06, DD-PBE0, HISS, with the search for lower states, in our DFT code (168 atoms): 134 s on one H200.", "single points in HSE06, with the search for lower states, in our DFT code (168 atoms): 38 s on one H200."]}